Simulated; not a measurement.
{"material": "amorphous Al₄₂Te₅₈ oxide", "nominal_atomic_percent": {"Al": 15.05, "O": 64.16, "Te": 20.79}, "how_its_cells_were_made": "The learned potential PET-MAD-S 1.6 cooled 6 melts of about 101 atoms (starting temperature 3000 to 3600 K) at 65 to 80 K/ps, with its pressure corrected to DFT's, to 45% of their starting temperature, and then to 300 K in a few ps. VASP, in r²SCAN+rVV10 without spin, then relaxed each glass's atoms and volume at 0 K. Springs kept the hot anions from pairing. So fast a quench leaves more disorder than a real glass has, and the composition may really crystallise or unmix.", "cell": "Number 4 of 6. One cell's values scatter about the glass's.", "atoms_in_the_cell": {"Al": 14, "O": 63, "Te": 21}, "structure": {"method": "A learned potential's quench, last relaxed in r²SCAN+rVV10 by our DFT code.", "cubic_cell_side_angstrom": 11.231, "positions_angstrom": {"Al": [[11.17, 2.11, 4.4], [6.5, 6.48, 9.01], [8.54, 0.74, 5.01], [5.01, 7.22, 6.23], [5.88, 6.69, 3.2], [8.1, 2.09, 2.79], [5.47, 3.62, 1.99], [0.52, 6.34, 3.01], [6.95, 5.24, 5.98], [6.69, 10.18, 5.93], [9.28, 5.17, 8.58], [8.47, 5.23, 2.59], [6.53, 9.65, 9.89], [0.67, 9.82, 3.71]], "O": [[5.01, 6.62, 9.96], [9.55, 1.59, 3.76], [0.74, 2.13, 9.53], [5.68, 8.76, 5.65], [7.89, 10.32, 4.46], [7.88, 1.23, 10.43], [1.17, 0.05, 7.58], [3.36, 3.54, 1.84], [4.83, 5.6, 2.14], [3.01, 7.58, 1.1], [8.55, 5.2, 6.96], [1.15, 5.67, 4.75], [5.41, 11.02, 4.91], [7.91, 9.35, 7.01], [1.23, 6.11, 10.42], [9.23, 11.18, 8.57], [0.82, 3.03, 3.09], [3.7, 4.22, 9.16], [3.71, 4.02, 6.28], [0.95, 7.92, 3.85], [8.15, 5.0, 4.52], [7.63, 5.26, 9.52], [5.51, 8.4, 3.05], [7.4, 6.56, 2.42], [5.32, 3.95, 0.13], [0.12, 7.35, 1.53], [6.5, 3.56, 6.34], [2.32, 5.98, 7.81], [7.33, 8.05, 9.52], [9.74, 6.76, 9.4], [7.2, 1.82, 4.3], [1.23, 2.16, 5.75], [9.91, 0.04, 5.95], [4.28, 8.19, 7.69], [3.43, 1.88, 10.68], [3.43, 7.22, 5.25], [9.82, 8.45, 5.41], [7.9, 0.65, 1.81], [1.61, 9.77, 2.17], [7.63, 9.88, 0.03], [4.5, 10.62, 2.41], [7.46, 3.64, 2.21], [4.82, 9.39, 10.18], [1.38, 9.68, 5.42], [5.85, 6.21, 4.91], [6.41, 11.0, 8.76], [10.19, 9.05, 10.59], [5.23, 3.64, 3.81], [3.25, 1.7, 3.66], [3.2, 1.76, 8.06], [0.85, 0.98, 0.76], [10.21, 9.78, 3.04], [10.17, 5.57, 3.23], [9.13, 5.16, 0.82], [9.66, 3.77, 9.63], [7.36, 0.6, 6.46], [1.94, 5.46, 2.35], [11.01, 5.27, 7.92], [0.78, 0.39, 4.15], [10.28, 3.41, 5.39], [9.76, 2.46, 0.68], [6.12, 6.27, 7.32], [5.38, 1.83, 1.77]], "Te": [[4.81, 2.87, 9.9], [2.54, 3.61, 3.62], [1.33, 8.55, 0.78], [3.71, 0.99, 1.87], [8.93, 7.75, 10.84], [8.88, 0.1, 0.36], [0.69, 6.69, 8.77], [3.27, 5.59, 0.98], [0.42, 2.66, 0.25], [1.96, 0.38, 5.75], [7.72, 1.08, 8.39], [9.72, 9.81, 7.12], [1.61, 7.35, 5.59], [8.35, 3.83, 11.0], [5.57, 2.43, 5.2], [9.89, 5.2, 5.36], [3.82, 7.98, 9.46], [8.86, 8.8, 3.83], [2.06, 0.77, 9.18], [4.48, 9.56, 4.09], [2.47, 3.95, 7.59]]}}, "density": {"method": "The volume that VASP's r²SCAN+rVV10 gave after the learned potential's quench.", "known_error": "It was 4% from the measured density (root mean square) in 45 oxide glasses and dense films.", "g_per_cm3": 4.76}, "thermal_conductivity": {"method": "Calculated by the harmonic theory of Allen and Feldman, in r²SCAN+rVV10 without spin, by our plane-wave PAW DFT code. That relaxed the cell's atoms again at its volume, to 0.003 eV/Å, and found its force constants by perturbation theory, at 500 eV and Γ. They were interpolated to 4×4×4 wavevectors, with the long-ranged forces of the Born charges. A mode's diffusivity sums its couplings to the others by the heat flux, and we gave that sum's delta function a Gaussian's standard deviation of 1.2 meV, which is four spacings of the lower half of the modes. The modes have Bose–Einstein statistics, and the structure is frozen at every temperature. Anharmonicity, the long free paths of sound waves, any electrons' heat and a film's interfaces are left out.", "known_error": "It usually reads low, and it failed its check on films. For about 55 bulk oxide glasses at room temperature, it gave a median 0.8 of the measured value, and 0.65 to 1.1 for eight in ten. About a quarter of those were measured as diffusivities, which we multiplied by our own heat capacities. For 19 oxide and nitride films the median was 0.8 too, but that range was 0.5 to 1.6, and it predicted the changes between one laboratory's films no better than assuming none. In–Zn and In–Ga–Zn oxides read 0.45 to 0.75, and no oxide of Hf or Zr could be checked. Other temperatures are nearly unchecked, and the cold values can be much lower still, as Si₃N₄'s was at 100 K.", "at_300_k_w_per_m_k": 0.525, "along_x_y_and_z_at_300_k_w_per_m_k": [0.508, 0.536, 0.53], "by_temperature_w_per_m_k": {"100 K": 0.273, "150 K": 0.365, "200 K": 0.434, "250 K": 0.486, "300 K": 0.525, "400 K": 0.575, "500 K": 0.604, "600 K": 0.621}}, "dielectric_response": {"method": "Perturbation theory in r²SCAN+rVV10 by our DFT code, on a shifted 2×2×2 mesh, with the ions' part from the harmonic modes at Γ. One soft mode can dominate that part in a cell.", "known_error": "These weren't themselves checked against measurements. In 356 oxide cells both constants were a median 2% above those of a method in VASP, whose static constant erred by about 25% against measured oxides. That one was 1.6 to 1.8 times too high for five of nine films with much La or Zr, and only 0.4 to 0.6 of the four highest measured constants, those of Nb₂O₅, SrTa₂O₆, LaLuO₃ and a bismuth borate.", "electronic_dielectric_constant": 3.74, "static_dielectric_constant": 13.2, "mean_born_charges_e": {"Al": 3.03, "O": -1.94, "Te": 3.8}}, "run_times": ["r²SCAN+rVV10 relaxation, perturbation theory with a field and Allen–Feldman sums in our DFT code (98 atoms): 553 s on 16 vCPUs (AMD EPYC)."]}